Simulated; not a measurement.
{"formula": "RbCeZn2Br8", "space_group": "R-3", "property": "band gap", "method": {"name": "HSE06, without phonons or spin–orbit coupling", "program": "dft", "known_error": "We have no test on such magnets, and in our tests on 44 magnetic insulators of 3d metals HSE06 missed the measured gap by 0.7 eV on average."}, "notes": ["The least direct gap is taken within one spin.", "HSE06's band edges were sought on its k-mesh, at points where the ground state's bands lie at or near their edges, and where its own levels pointed to a narrower gap. So a place that symmetry doesn't fix is usually taken from those bands, and is only rough.", "Coordinates of k are in the reciprocal axes of the conventional cell.", "The remaining notes are on the crystal's structure and ground state.", "r²SCAN+U can choose the wrong magnetic order, or give one to a crystal that really has none."], "caution": "The crystal's structure or ground state is in some doubt; see the notes after the results.", "structure": {"cell": {"a": 6.86, "c": 29.91}, "sites": [["Rb", "3a", 0, 0, 0], ["Ce", "3b", 0, 0, 0.5], ["Zn", "6c", 0, 0, 0.2537], ["Br", "6c", 0, 0, 0.3314], ["Br", "18f", 0.0094, 0.3256, 0.8908]], "relaxed_in": "r²SCAN+U (U = 1 eV on Ce)", "starting_structure": "a calculated one from the Alexandria database"}, "values": {"band_gap_eV": 4.16, "gap_type": "between opposite spins", "valence_top_at": "near k = (0.2, 0.4, 1)", "conduction_bottom_at": "zone-boundary point k = (0.5, 0, 0.5)", "least_direct_gap_eV": 4.18, "least_direct_gap_at": "near k = (0.2, 0.4, 1)", "sizes_of_the_largest_moments_within_atomic_spheres_μB": {"Ce": 0.99}}, "ground_state": {"method": "r²SCAN+U", "program": "dft", "energy_above_hull_meV_per_atom": 46, "band_gap_eV": 2.13, "magnetic_order": "ferromagnetic", "kind_of_order_is_decided_in_this_method": false}, "notes_on_the_results": {"notes": ["The valence top is in the minority spin, and the conduction bottom in the other.", "The remaining notes are on the crystal's structure and ground state.", "The magnetic order is undecided, since the lowest states are too close to rank with confidence."]}, "run_times": {"this_property": ["HSE06 single point with band energies (12 atoms, 25 k-points, bands at 3 k-points, spin-polarised): 4.7 min on 16 vCPUs (AMD EPYC)."]}}